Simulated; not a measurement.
{"conductor": "TiSi2 (C54)", "space_group": "Fddd (70)", "shape": "a free-standing (001) film", "atoms_in_the_bare_cut's_repeat": "Ti3Si6", "cover_on_the_upper_face": "Cl", "nominal_thickness_nm_at_r²SCAN's_lattice": 0.64, "series": ["The (001) films of TiSi2 (C54), with Cl on the upper face", "Covers on the 0.64 nm (001) film of TiSi2 (C54)"], "about": "The ballistic conductance counts the channels that are open along the current, with the atoms at rest. It's the most that this perfect periodic structure could pass, with ideal contacts, and isn't a resistivity: a real line conducts far less once it's longer than a mean free path, and roughness can scatter its surface's states most.", "method": "Plane-wave PAW DFT in VASP, in r²SCAN, PBEsol and RPBE, at 450 eV, with the datasets Si, Cl and Ti_pv, about 13 Å of vacuum and no dipole correction. The structure is r²SCAN's, and in PBEsol and RPBE it's scaled evenly to that method's own bulk volume, without being relaxed again. The self-consistent run, which gives the work function, has a Gaussian smearing of 0.06 eV, and k-points that span 60 Å or more. In its fixed potential we took the bands and their slopes at 2136 k-points in r²SCAN, on a mesh that is 3 times as fine near the Fermi level. Our own script then continued each level linearly across its cell of that mesh, found the chemical potential at 300 K, and averaged the number of open channels over the electrons' energies. The bulk's values are calculated likewise, along the same direction. The nominal thickness is that of a layer that holds the conductor's atoms at the bulk's mean volume for an atom. The adsorption energy is over the bare film and half of a molecule of Cl2, at 0 K and with no zero-point energy, so a negative one binds. 1 fΩ m² is 10⁻¹⁵ Ω m², and one quantum is 77.5 µS.", "structure_found_by": "It's a flat cut through the crystal. It keeps r²SCAN's bulk lattice along its plane, in the shortest repeat. PBEsol relaxed all its atoms, both as cut and from a shaken start with no symmetry. The shaken one ended 0.009 eV lower, and r²SCAN then relaxed that. Longer repeats and other packings weren't searched, so it needn't be the lowest form, and a real film might reconstruct or break up. One Cl atom in each repeat was then set on the upper face at 6 places in turn, and the whole film was shaken and relaxed in PBEsol. Those ended up to 0.00 eV apart, and r²SCAN relaxed the lowest, in any symmetry that it nearly had and that cost it no energy. Other coverages, other orders and starts beneath the face weren't tried. The cover has one atom in each repeat of the bare film, or 5.1 per nm². It's perfectly ordered, so it changes the bands but scatters nothing. Its atoms lie 4.8 Å apart, in rows that are 4.1 Å apart and run at 0° to [1-10] and 60° to [100]. r²SCAN's relaxation has 0.1 eV of smearing, and k-points that span 40 Å or more. With those it also tried a start with parallel moments and one with mixed signs. No moment of 0.1 μB stayed that lowers the cell by 3 meV, so the final runs start with no spin.", "tests": "Our sums gave free electrons' exact conductance within 1% in one, two and three dimensions, but they can miscount at a node or a small gap, usually upwards, unless the mesh there is very fine. Several metals' bulk conductances are within about 1% of those that a second code, our DFT code, gave by another method, and CoSi's and CuAl2's within 3%. A finer mesh moved most tested bulks' by at most about 1%. In seven films, of Cu, Ru, Mo, NiAl, MoP, CoSi and NbAs, a cutoff of 600 eV, 5 Å more vacuum, denser k-points or a finer mesh for the bands moved r²SCAN's conductance by at most 1.1%, its excess energy by 0.4% and its work function by 0.03 eV (0.7%). ", "lab_check": "The conductance hasn't been checked against measurements. The work functions missed our check, on 24 clean faces of ten elements, in films of 1.5 nm or more, against Derry, Kern and Worth's recommended values (as arXiv:1902.07811 quotes them). On average r²SCAN's were 0.28 eV (5.9%) off, PBEsol's 0.20 eV (4.2%) and RPBE's 0.41 eV (8.7%), mostly too low, where our mark was 5%. Their changes between faces were 38 to 43% off, against a mark of 35%, though about 89% had the right sign.", "results": {"r²SCAN": {"ballistic_conductance_along": {"[1-10]": {"in_quanta_of_2e2_over_h_per_nm_of_width": 5.1, "per_area_of_the_cross_section_per_fOhm_m2": 0.618, "the_bulk's_per_fOhm_m2": 0.622, "over_the_bulk's": 0.994, "over_the_bare_film's": 1.24, "quanta_with_the_chemical_potential_shifted_by_eV": {"-0.2": 3.09, "-0.1": 4.24, "+0.1": 5.11, "+0.2": 4.94}, "conductivity_over_the_bulk's_if_all_states_had_one_lifetime": 0.467}, "[100]": {"in_quanta_of_2e2_over_h_per_nm_of_width": 4.37, "per_area_of_the_cross_section_per_fOhm_m2": 0.53, "the_bulk's_per_fOhm_m2": 0.669, "over_the_bulk's": 0.791, "over_the_bare_film's": 0.853, "quanta_with_the_chemical_potential_shifted_by_eV": {"-0.2": 2.89, "-0.1": 3.81, "+0.1": 4.9, "+0.2": 5.07}, "conductivity_over_the_bulk's_if_all_states_had_one_lifetime": 0.348}}, "density_of_states_at_the_chemical_potential_per_eV_and_atom_of_the_conductor": 0.722, "the_bulk's_density_of_states": 0.356, "mean_of_the_two_faces'_work_functions_eV": 4.78, "adsorption_energy_eV_per_atom": -2.7}, "PBEsol": {"lengths_scaled_by": 0.9958, "ballistic_conductance_along": {"[1-10]": {"in_quanta_of_2e2_over_h_per_nm_of_width": 5.07, "per_area_of_the_cross_section_per_fOhm_m2": 0.617, "the_bulk's_per_fOhm_m2": 0.624, "over_the_bulk's": 0.987, "over_the_bare_film's": 1.2, "quanta_with_the_chemical_potential_shifted_by_eV": {"-0.2": 2.98, "-0.1": 4.21, "+0.1": 5.18, "+0.2": 4.89}, "conductivity_over_the_bulk's_if_all_states_had_one_lifetime": 0.462}, "[100]": {"in_quanta_of_2e2_over_h_per_nm_of_width": 4.45, "per_area_of_the_cross_section_per_fOhm_m2": 0.542, "the_bulk's_per_fOhm_m2": 0.672, "over_the_bulk's": 0.806, "over_the_bare_film's": 0.85, "quanta_with_the_chemical_potential_shifted_by_eV": {"-0.2": 2.82, "-0.1": 3.78, "+0.1": 5.13, "+0.2": 4.9}, "conductivity_over_the_bulk's_if_all_states_had_one_lifetime": 0.344}}, "density_of_states_at_the_chemical_potential_per_eV_and_atom_of_the_conductor": 0.775, "the_bulk's_density_of_states": 0.38, "mean_of_the_two_faces'_work_functions_eV": 4.73, "adsorption_energy_eV_per_atom": -2.52}, "RPBE": {"lengths_scaled_by": 1.0101, "ballistic_conductance_along": {"[1-10]": {"in_quanta_of_2e2_over_h_per_nm_of_width": 5.29, "per_area_of_the_cross_section_per_fOhm_m2": 0.635, "the_bulk's_per_fOhm_m2": 0.613, "over_the_bulk's": 1.04, "over_the_bare_film's": 1.19, "quanta_with_the_chemical_potential_shifted_by_eV": {"-0.2": 3.07, "-0.1": 4.12, "+0.1": 5.07, "+0.2": 5.33}, "conductivity_over_the_bulk's_if_all_states_had_one_lifetime": 0.481}, "[100]": {"in_quanta_of_2e2_over_h_per_nm_of_width": 4.45, "per_area_of_the_cross_section_per_fOhm_m2": 0.534, "the_bulk's_per_fOhm_m2": 0.661, "over_the_bulk's": 0.807, "over_the_bare_film's": 0.84, "quanta_with_the_chemical_potential_shifted_by_eV": {"-0.2": 2.96, "-0.1": 3.73, "+0.1": 4.98, "+0.2": 5.34}, "conductivity_over_the_bulk's_if_all_states_had_one_lifetime": 0.351}}, "density_of_states_at_the_chemical_potential_per_eV_and_atom_of_the_conductor": 0.878, "the_bulk's_density_of_states": 0.397, "mean_of_the_two_faces'_work_functions_eV": 4.67, "adsorption_energy_eV_per_atom": -2.3}}, "agreement_on_the_conductance_per_area": {"[1-10]": {"range_across_methods_as_percent_of_their_mean": 3, "it_is": "within 3% of the bulk's in at least one method"}, "[100]": {"range_across_methods_as_percent_of_their_mean": 2, "it_is": "below the bulk's in every method"}}, "inside_the_film": {"about": "In r²SCAN. The shares of the conductance along [1-10] weigh each state by its projections on the atoms' spheres, which favour d orbitals.", "layers": 3, "spacings_of_the_top_layers_in_the_bulk_and_here_A": [[2.131, 2.152], [2.131, 2.163]], "the_cover": {"atoms_per_nm2": 5.1, "height_over_the_conductor's_highest_atom_A": 2.24, "bonds_within_1.25_times_its_shortest_A": {"Ti": [2.24]}, "percent_of_the_conductance": 3.0}, "percent_of_the_conductance_by_layer_from_the_top": [["TiSi2", 28.1], ["TiSi2", 28.9], ["TiSi2", 39.9]]}, "structure_in_r²SCAN": {"repeat_A": [[4.7607, 0.0, 0.0], [-2.3597, 4.1347, 0.0]], "currents'_directions": {"[1-10]": [1.0, 0.0, 0.0], "[100]": [0.502, 0.865, 0.0]}, "atoms_A": [["Si", 2.482, -2.94, 7.344], ["Si", 7.258, -5.68, 7.344], ["Ti", 4.87, -4.31, 7.337], ["Si", 4.867, -5.719, 9.483], ["Si", 4.873, -2.901, 9.483], ["Ti", 2.49, -4.31, 9.547], ["Si", 5.908, -5.055, 11.579], ["Si", 3.832, -3.565, 11.579], ["Ti", 3.669, -6.377, 11.811], ["Cl", -1.05, 1.892, 14.054]]}, "run_times": ["r²SCAN relaxation of a bulk crystal, in VASP, 2 runs (6 atoms): 101 to 345 s each on 16 vCPUs (AMD EPYC).", "r²SCAN bands of a bulk crystal, in VASP (6 atoms): 865 s on 32 vCPUs (AMD EPYC).", "PBEsol relaxation of a bulk crystal, in VASP, 2 runs (6 atoms): 52 to 232 s each on 16 vCPUs (AMD EPYC).", "PBEsol bands of a bulk crystal, in VASP (6 atoms): 338 s on 32 vCPUs (Intel Xeon).", "RPBE relaxation of a bulk crystal, in VASP, 2 runs (6 atoms): 48 to 154 s each on 16 vCPUs (AMD EPYC).", "RPBE bands of a bulk crystal, in VASP (6 atoms): 447 s on 32 vCPUs (AMD EPYC).", "PBEsol relaxation of a film, in VASP, 9 runs (9 to 10 atoms): 105 to 1,878 s each on 16 vCPUs (AMD EPYC, Intel Xeon).", "r²SCAN relaxation of a film, in VASP, 2 runs (9 to 10 atoms): 1,141 to 2,021 s each on 16 vCPUs (AMD EPYC).", "r²SCAN single point of a film, in VASP, 5 runs (9 to 10 atoms): 561 to 1,099 s each on 16 vCPUs (AMD EPYC, Intel Xeon).", "r²SCAN bands of a film, in VASP, 2 runs (9 to 10 atoms): 10,693 to 11,288 s each on 16 vCPUs (AMD EPYC, Intel Xeon).", "r²SCAN single point of a bulk crystal, in VASP (6 atoms): 268 s on 16 vCPUs (Intel Xeon).", "PBEsol bands of a film, in VASP, 2 runs (9 to 10 atoms): 3,545 to 3,742 s each on 16 vCPUs (AMD EPYC, Intel Xeon).", "PBEsol single point of a bulk crystal, in VASP (6 atoms): 182 s on 16 vCPUs (AMD EPYC).", "RPBE bands of a film, in VASP, 2 runs (9 to 10 atoms): 3,942 to 5,052 s each on 16 vCPUs (AMD EPYC).", "RPBE single point of a bulk crystal, in VASP (6 atoms): 209 s on 16 vCPUs (AMD EPYC).", "PBEsol relaxation of a film, in VASP, which ended unfinished, 5 runs (10 atoms): 1,397 to 1,551 s each on 16 vCPUs (AMD EPYC, Intel Xeon).", "r²SCAN relaxation of a molecule, in VASP, 2 runs (2 atoms): 20 to 36 s each on 16 vCPUs (Intel Xeon).", "r²SCAN single point of a molecule, in VASP (2 atoms): 18 s on 16 vCPUs (AMD EPYC).", "PBEsol single point of a film, in VASP (9 atoms): 601 s on 16 vCPUs (Intel Xeon).", "PBEsol relaxation of a molecule, in VASP, 2 runs (2 atoms): 10 to 11 s each on 16 vCPUs (Intel Xeon).", "PBEsol single point of a molecule, in VASP (2 atoms): 6 s on 16 vCPUs (Intel Xeon).", "RPBE single point of a film, in VASP (9 atoms): 332 s on 16 vCPUs (AMD EPYC).", "RPBE relaxation of a molecule, in VASP, 2 runs (2 atoms): 8 to 14 s each on 16 vCPUs (AMD EPYC).", "RPBE single point of a molecule, in VASP (2 atoms): 9 s on 16 vCPUs (AMD EPYC)."]}